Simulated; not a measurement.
{"formula": "Na3V(CO3)(PO4)", "space_group": "P2_1/m", "property": "Bader charges", "method": {"name": "r²SCAN+U (U = 1 eV on V), with Bader's analysis of the density", "program": "our DFT code", "known_error": "In our tests on over 100 crystals, our DFT code's and VASP's mean charges of an element differed by 0.01 e in the median, and by about 0.3 e at most, in perchlorates, where our DFT code's match a calculation with all the electrons."}, "notes": ["Sites are numbered by element in the order of the structure's list, and are given only where an element's atoms differ by 0.05 e or more.", "A Bader charge is not an oxidation state: in a salt it's usually smaller, and in an alloy it also counts how the atoms share the space.", "Our own script averages the atoms' charges, and gives any maximum of the density on a bond between two like atoms of a non-metal or metalloid to those atoms.", "The remaining notes are on the crystal's structure and ground state.", "In our tests on oxides, the gap in r²SCAN with a U missed measured ones by 0.5 eV on average, and was about as often too wide as too narrow.", "r²SCAN+U can choose the wrong magnetic order, or give one to a crystal that really has none."], "caution": "The crystal's structure or ground state is in some doubt; see the notes after the results.", "values": {"mean_charges_e": {"Na": 0.89, "V": 1.55, "C": 2.33, "P": 3.87, "O": -1.49}, "charges_of_unlike_sites_e": {"O1": -1.59, "O2": -1.34, "O3": -1.59, "O4": -1.37, "O5": -1.33, "O6": -1.6}, "mean_basin_volumes_Å3": {"Na": 8.5, "V": 10.7, "C": 3.6, "P": 2.8, "O": 15.8}}, "structure": {"cell": {"a": 5.146, "b": 6.713, "c": 8.885, "beta": 91.04}, "sites": [["Na", "2e", 0.2288, 0.25, 0.0827], ["Na", "4f", 0.2529, 0.5069, 0.7297], ["V", "2e", 0.7778, 0.25, 0.655], ["C", "2e", 0.7187, 0.25, 0.9415], ["P", "2e", 0.2896, 0.25, 0.4116], ["O", "2e", 0.1548, 0.25, 0.5642], ["O", "2e", 0.5158, 0.25, 0.853], ["O", "2e", 0.5872, 0.25, 0.4393], ["O", "2e", 0.6976, 0.25, 0.0844], ["O", "2e", 0.9442, 0.25, 0.8795], ["O", "4f", 0.2126, 0.0666, 0.3154]], "relaxed_in": "r²SCAN+U (U = 1 eV on V)", "starting_structure": "a calculated one from the Materials Project"}, "ground_state": {"method": "r²SCAN+U", "program": "our DFT code", "energy_above_hull_meV_per_atom": 32, "magnetic_order": "antiferromagnetic"}, "notes_on_the_results": {"notes": ["The remaining notes are on the crystal's structure and ground state.", "Learned potentials relaxed some other structures of this formula and put them higher, and DFT didn't calculate them, so one may still be lower."]}, "run_times": {"this_property": ["Our DFT code, r²SCAN+U single point with Bader charges (52 atoms, 72 k-points, spin-polarised): 2.4 min on 16 vCPUs (Intel Xeon)."]}}